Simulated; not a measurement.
{"formula": "BaAl2Sb2O7", "space_group": "R32", "property": "infrared spectrum", "method": {"name": "r²SCAN, from the harmonic vibrations at Γ and the Born charges", "program": "dft", "known_error": "In our tests of r²SCAN on 200 measured infrared and Raman lines of 41 crystals, half of the frequencies were within 1.6% and nine in ten within 7%, soft ones worst, but no intensity was compared with a measurement."}, "notes": ["By symmetry, the optical modes are 5A1, seen in Raman spectra alone; 6A2, seen in infrared spectra alone; and 11E, seen in both Raman and infrared spectra.", "Only a few kinds of bond are examined in naming a mode's motion, so it may also stretch others.", "The lines are at their harmonic, transverse frequencies. Stability away from Γ wasn't calculated. Intensities are areas, averaged over directions and for a mole of the formula as it's written. A relative one has the largest as 100, and is null where symmetry forbids the line. Brackets give the direction of the field that is absorbed. Only the main shares of the kinetic energy are given.", "The values leave out spin–orbit coupling.", "The remaining notes are on the crystal's structure and ground state.", "The gap in r²SCAN is typically 20 to 30% too narrow, by our tests."], "values": {"infrared_active_lines": 17, "strongest_line_cm-1": 724, "its_intensity_km_per_mol": 2625, "total_intensity_km_per_mol": 7226, "highest_polar_longitudinal_frequency_cm-1": 1019, "lines": [{"frequency_cm-1": 50, "symmetry": "E (⊥ c)", "relative_intensity": 0, "raman_active": true, "kinetic_energy": "Sb 63%, O 28%"}, {"frequency_cm-1": 85, "symmetry": "E (⊥ c)", "relative_intensity": 2, "raman_active": true, "kinetic_energy": "Ba 65%, Sb 23%"}, {"frequency_cm-1": 110, "symmetry": "E (⊥ c)", "relative_intensity": 8, "raman_active": true, "kinetic_energy": "O 72%", "motion": "bends Al₂O₇ groups"}, {"frequency_cm-1": 110, "symmetry": "A2 (∥ c)", "relative_intensity": 4, "raman_active": false, "kinetic_energy": "Ba 66%, O 22%"}, {"frequency_cm-1": 123, "symmetry": "A1", "relative_intensity": null, "raman_active": true, "kinetic_energy": "Sb 84%, O 15%"}, {"frequency_cm-1": 196, "symmetry": "A2 (∥ c)", "relative_intensity": 0, "raman_active": false, "kinetic_energy": "O 70%, Sb 20%", "motion": "turns Al₂O₇ groups"}, {"frequency_cm-1": 211, "symmetry": "A1", "relative_intensity": null, "raman_active": true, "kinetic_energy": "O 96%", "motion": "bends Al₂O₇ groups"}, {"frequency_cm-1": 222, "symmetry": "E (⊥ c)", "relative_intensity": 5, "raman_active": true, "kinetic_energy": "O 75%, Sb 16%", "motion": "bends Al₂O₇ groups"}, {"frequency_cm-1": 229, "symmetry": "A2 (∥ c)", "relative_intensity": 0, "raman_active": false, "kinetic_energy": "Al 48%, O 35%, Sb 16%"}, {"frequency_cm-1": 253, "symmetry": "E (⊥ c)", "relative_intensity": 0, "raman_active": true, "kinetic_energy": "O 87%", "motion": "bends Al₂O₇ groups"}, {"frequency_cm-1": 356, "symmetry": "E (⊥ c)", "relative_intensity": 12, "raman_active": true, "kinetic_energy": "O 61%, Al 32%", "motion": "bends Al₂O₇ groups"}, {"frequency_cm-1": 378, "symmetry": "E (⊥ c)", "relative_intensity": 21, "raman_active": true, "kinetic_energy": "O 69%, Al 28%", "motion": "bends Al₂O₇ groups"}, {"frequency_cm-1": 433, "symmetry": "A1", "relative_intensity": null, "raman_active": true, "kinetic_energy": "Al 48%, O 48%", "motion": "stretches Al–O symmetrically"}, {"frequency_cm-1": 546, "symmetry": "E (⊥ c)", "relative_intensity": 7, "raman_active": true, "kinetic_energy": "O 70%, Al 20%", "motion": "bends Al₂O₇ groups"}, {"frequency_cm-1": 547, "symmetry": "A2 (∥ c)", "relative_intensity": 40, "raman_active": false, "kinetic_energy": "O 77%, Al 15%"}, {"frequency_cm-1": 557, "symmetry": "E (⊥ c)", "relative_intensity": 25, "raman_active": true, "kinetic_energy": "O 72%, Al 18%", "motion": "stretches Sb–O"}, {"frequency_cm-1": 678, "symmetry": "A1", "relative_intensity": null, "raman_active": true, "kinetic_energy": "O 53%, Al 42%"}, {"frequency_cm-1": 723, "symmetry": "E (⊥ c)", "relative_intensity": 30, "raman_active": true, "kinetic_energy": "O 68%, Al 32%", "motion": "stretches Al–O antisymmetrically"}, {"frequency_cm-1": 724, "symmetry": "E (⊥ c)", "relative_intensity": 100, "raman_active": true, "kinetic_energy": "O 68%, Al 32%", "motion": "stretches Al–O antisymmetrically"}, {"frequency_cm-1": 774, "symmetry": "A2 (∥ c)", "relative_intensity": 1, "raman_active": false, "kinetic_energy": "O 95%", "motion": "stretches Al–O symmetrically"}, {"frequency_cm-1": 785, "symmetry": "A1", "relative_intensity": null, "raman_active": true, "kinetic_energy": "O 88%", "motion": "stretches Al–O symmetrically"}, {"frequency_cm-1": 995, "symmetry": "A2 (∥ c)", "relative_intensity": 20, "raman_active": false, "kinetic_energy": "O 80%, Al 20%", "motion": "stretches Al–O antisymmetrically"}]}, "structure": {"cell": {"a": 5.461, "c": 24.014}, "sites": [["Ba", "3a", 0, 0, 0], ["Al", "6c", 0, 0, 0.4286], ["Sb", "6c", 0, 0, 0.2205], ["O", "3b", 0, 0, 0.5], ["O", "18f", -0.0001, 0.5899, 0.0691]], "relaxed_in": "r²SCAN", "starting_structure": "a calculated one from the Materials Project"}, "ground_state": {"method": "r²SCAN", "program": "dft", "energy_above_hull_meV_per_atom": 2, "magnetic_order": "none"}, "notes_on_the_results": {"notes": ["The Born charges, as means over directions and each element's atoms, are 2.78 for Ba, 2.63 for Al, 2.59 for Sb and −1.89 for O. A line's dipole needn't follow from the mean Born charges, since their principal values run from −2.87 to −1.08 for O."]}, "run_times": {"this_property": ["r²SCAN DFPT Γ-point phonons, permittivity and Born charges with their ground state (12 atoms, 49 k-points, further k-points of its own for the field's response): 14 s on 16 vCPUs (AMD EPYC)."]}}